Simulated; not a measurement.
{"formula": "BaMgSiO4", "space_group": "P6_3", "property": "surface energy and band edges", "of": {"face": "(1 1 -2 1)", "terminations": ["2 Mg, with 2 O at 0.25 Å beneath it as cut", "Ba3Mg, with MgO2 at 0.41 Å beneath it as cut"]}, "method": {"name": "r²SCAN on a slab", "program": "dft"}, "notes": ["The cut breaks 12.2 Ba–O (2.71 to 3.11 Å) and 5.8 Mg–O (1.92 to 1.94 Å) bonds per nm², for the two new faces together.", "The slab's two sides differ, so its energy and stress are their means, and any pair of numbers is in the order of the terminations.", "The slab is bare and stoichiometric. A learned potential (PET-OMat) chose its cut.", "The remaining notes are on the crystal's structure and ground state.", "The gap in r²SCAN is typically 20 to 30% too narrow, by our tests."], "caution": "Some of these results are doubtful; see the notes after them.", "structure": {"cell": {"a": 9.128, "c": 8.757}, "sites": [["Ba", "2a", 0, 0, 0], ["Ba", "2b", "1/3", "2/3", 0.0172], ["Ba", "2b", "1/3", "2/3", 0.5247], ["Mg", "6c", 0.0124, 0.3317, 0.2132], ["Si", "6c", 0.0116, 0.3398, 0.8179], ["O", "6c", 0.0619, 0.3498, 0.9982], ["O", "6c", 0.0908, 0.236, 0.7326], ["O", "6c", 0.0939, 0.5343, 0.7568], ["O", "6c", 0.194, 0.7632, 0.3005]], "relaxed_in": "r²SCAN", "starting_structure": "a calculated one from the Materials Project", "slab": {"atoms": 210, "thickness_A": 20.2, "surface_cell": {"a": 12.65, "b": 12.65, "gamma": 77.4}}}, "values": {"mean_surface_energy_J_per_m2": null, "ionisation_energy_eV": null, "electron_affinity_eV": null}, "ground_state": {"method": "r²SCAN", "program": "dft", "energy_above_hull_meV_per_atom": 22, "magnetic_order": "none"}, "notes_on_the_results": {"notes": ["Those differ slightly, which adds to the error of any difference between the runs, and can by itself fail a check.", "As cut, the slab has an electric field inside, from a polar cut or from charge that passes between its sides, and it wasn't relaxed. Another termination of this face needn't have one. Such a field tilts a slab's levels, and makes its energy depend on its thickness. So its figures are unreliable, and none is given as a value."], "on_the_method": {"known_error": "None applies, since it gives no value."}}, "run_times": {"this_property": ["The learned potential PET-OMat, first guess at the structure, which DFT may not use (42 atoms): 13 s on 4 vCPUs (AMD EPYC).", "The learned potential PET-OMat, screening and relaxations of candidate slabs, 6 runs: from 2.2 min (at most 128 atoms, 1 face) to 9.5 min (at most 128 atoms, 7 faces) on 16 vCPUs, summing to 31 min.", "r²SCAN single point, 2 runs (126 atoms, cell with vacuum): 5.7 min (9 k-points) and 9.6 min (36 k-points) on 16 vCPUs (Intel Xeon).", "r²SCAN single point, 5 runs (42 atoms): from 31 s (24 k-points) to 59 s (30 k-points) on 4 vCPUs (Intel Xeon), summing to 3.7 min.", "r²SCAN single point, 15 runs: from 44 s (126 atoms, 9 k-points, cell with vacuum) to 24 min (210 atoms, 25 k-points, cell with vacuum) on 16 vCPUs, summing to 91 min.", "r²SCAN relaxation in a fixed cell, 4 runs (4 k-points, cell with vacuum): from 25 s (84 atoms, 7 steps) to 5.0 min (210 atoms, 8 steps) on 16 vCPUs, summing to 7.8 min.", "r²SCAN single point with band energies, 2 runs (bands at 14 k-points, cell with vacuum): 1.8 min (126 atoms, 9 k-points) and 5.3 min (210 atoms, 6 k-points) on 16 vCPUs (AMD EPYC).", "r²SCAN single point with band energies, 2 runs (42 atoms, bands at 1 k-point): 15 s (12 k-points) and 57 s (3×3×3 k-mesh) on 4 vCPUs (Intel Xeon).", "HSE06 single point with band energies (42 atoms, 12 k-points, bands at 1 k-point): 2.0 min on 16 vCPUs (Intel Xeon).", "Together these used 41 vCPU-hours.", "These runs were for 7 cuts of its faces together."]}}